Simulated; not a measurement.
{"series": "Ions by the loss of OiPr from GaClₙ(OiPr), in the gas", "what_changes": "the number of Cl ligands, n", "about": "These values are gathered from the members' own records, and the series may have further members that aren't given here. A pair of members is compared in the methods that have both. The methods disagree on it if two put it in opposite orders, each by more than any stated margin, and it's otherwise too close to tell if one is within that margin. Signs are counted likewise. A percentage is null where the mean size is within the margin. Agreement between methods doesn't show that they're right.", "quantities": [{"quantity": "the threshold at 0 K of dissociative attachment, with the electron on what is lost, in eV", "methods_and_checks": ["A threshold is the least energy that an electron has to bring for the parts at rest, with no barrier or resonance calculated, and a negative one means that the step gives out energy. Single points in PySCF, in a triple-zeta basis with diffuse functions (quadruple zeta for CCSD(T)), on ωB97X-D3(BJ) structures, with a shared spin–orbit shift and, unless the value is vertical, zero-point energy. A member may never have been made. Each ion has the lowest form that any start reached. Other isomers weren't searched for, and may lie lower. Thresholds of attachment aren't checked against measurements."], "members": [{"member": "e⁻ + Ga(OiPr) → Ga + OiPr⁻", "ωB97M-V": 2.37, "PBE0-D3(BJ)": 2.36, "r²SCAN-D4": 2.35, "B2GP-PLYP-D3(BJ)": 2.48, "CCSD(T)": 2.41}, {"member": "e⁻ + GaCl(OiPr) → GaCl + OiPr⁻", "ωB97M-V": -0.28, "PBE0-D3(BJ)": -0.13, "r²SCAN-D4": -0.05, "B2GP-PLYP-D3(BJ)": -0.13, "CCSD(T)": -0.21}, {"member": "e⁻ + GaCl2(OiPr) → GaCl2 + OiPr⁻", "ωB97M-V": 1.97, "PBE0-D3(BJ)": 1.9, "r²SCAN-D4": 1.85, "B2GP-PLYP-D3(BJ)": 2.06, "CCSD(T)": 2.11}], "agreement": {"margin": 0.05, "all methods": {"on_each_member's_sign": {"agree": 2, "disagree": 0, "too_close_to_tell": 1}, "on_each_pair's_order": {"agree": 3, "disagree": 0}}, "PBE0-D3(BJ) against ωB97M-V": {"on_each_member's_sign": {"agree": 3, "disagree": 0}, "on_each_pair's_order": {"agree": 3, "disagree": 0}, "mean_difference": 0.0233, "mean_absolute_difference_as_percent_of_the_mean_size": 5.0, "mean_absolute_difference_in_changes_between_members_as_percent_of_their_mean_size": 8.3}, "r²SCAN-D4 against ωB97M-V": {"on_each_member's_sign": {"agree": 2, "disagree": 0, "too_close_to_tell": 1}, "on_each_pair's_order": {"agree": 3, "disagree": 0}, "mean_difference": 0.03, "mean_absolute_difference_as_percent_of_the_mean_size": 8.0, "mean_absolute_difference_in_changes_between_members_as_percent_of_their_mean_size": 13.2}, "B2GP-PLYP-D3(BJ) against ωB97M-V": {"on_each_member's_sign": {"agree": 3, "disagree": 0}, "on_each_pair's_order": {"agree": 3, "disagree": 0}, "mean_difference": 0.117, "mean_absolute_difference_as_percent_of_the_mean_size": 7.6, "mean_absolute_difference_in_changes_between_members_as_percent_of_their_mean_size": 2.3}, "CCSD(T) against ωB97M-V": {"on_each_member's_sign": {"agree": 3, "disagree": 0}, "on_each_pair's_order": {"agree": 3, "disagree": 0}, "mean_difference": 0.0833, "mean_absolute_difference_as_percent_of_the_mean_size": 5.4, "mean_absolute_difference_in_changes_between_members_as_percent_of_their_mean_size": 3.8}}}, {"quantity": "the threshold at 0 K of dissociative ionisation, in eV", "methods_and_checks": ["A threshold is the least energy that an electron has to bring for the parts at rest, with no barrier or resonance calculated, and a negative one means that the step gives out energy. Single points in PySCF, in a triple-zeta basis with diffuse functions (quadruple zeta for CCSD(T)), on ωB97X-D3(BJ) structures, with a shared spin–orbit shift and, unless the value is vertical, zero-point energy. A member may never have been made. Each ion has the lowest form that any start reached. Other isomers weren't searched for, and may lie lower. The check that follows covers only the members that are marked as within it. On 16 measured thresholds of dissociative ionisation (of halomethanes, three hydrides and three carbonyls), ωB97M-V is off by a mean of 0.25 eV (2.1%), which passes the limit of 3% that was set beforehand, as do its trends."], "members": [{"member": "e⁻ + Ga(OiPr) → Ga⁺ + OiPr + 2 e⁻", "ωB97M-V": 10.01, "PBE0-D3(BJ)": 10.02, "r²SCAN-D4": 10.19, "B2GP-PLYP-D3(BJ)": 10.2, "CCSD(T)": 10.21}, {"member": "e⁻ + GaCl(OiPr) → GaCl⁺ + OiPr + 2 e⁻", "ωB97M-V": 11.37, "PBE0-D3(BJ)": 11.32, "r²SCAN-D4": 11.45, "B2GP-PLYP-D3(BJ)": 11.49, "CCSD(T)": 11.56}, {"member": "e⁻ + GaCl2(OiPr) → GaCl2⁺ + OiPr + 2 e⁻", "ωB97M-V": 11.81, "PBE0-D3(BJ)": 11.71, "r²SCAN-D4": 11.79, "B2GP-PLYP-D3(BJ)": 11.95, "CCSD(T)": 12.06}], "agreement": {"margin": 0.05, "all methods": {"on_each_member's_sign": {"agree": 3, "disagree": 0}, "on_each_pair's_order": {"agree": 3, "disagree": 0}}, "PBE0-D3(BJ) against ωB97M-V": {"on_each_member's_sign": {"agree": 3, "disagree": 0}, "on_each_pair's_order": {"agree": 3, "disagree": 0}, "mean_difference": -0.0467, "mean_absolute_difference_as_percent_of_the_mean_size": 0.5, "mean_absolute_difference_in_changes_between_members_as_percent_of_their_mean_size": 6.1}, "r²SCAN-D4 against ωB97M-V": {"on_each_member's_sign": {"agree": 3, "disagree": 0}, "on_each_pair's_order": {"agree": 3, "disagree": 0}, "mean_difference": 0.08, "mean_absolute_difference_as_percent_of_the_mean_size": 0.8, "mean_absolute_difference_in_changes_between_members_as_percent_of_their_mean_size": 11.1}, "B2GP-PLYP-D3(BJ) against ωB97M-V": {"on_each_member's_sign": {"agree": 3, "disagree": 0}, "on_each_pair's_order": {"agree": 3, "disagree": 0}, "mean_difference": 0.15, "mean_absolute_difference_as_percent_of_the_mean_size": 1.4, "mean_absolute_difference_in_changes_between_members_as_percent_of_their_mean_size": 3.9}, "CCSD(T) against ωB97M-V": {"on_each_member's_sign": {"agree": 3, "disagree": 0}, "on_each_pair's_order": {"agree": 3, "disagree": 0}, "mean_difference": 0.213, "mean_absolute_difference_as_percent_of_the_mean_size": 1.9, "mean_absolute_difference_in_changes_between_members_as_percent_of_their_mean_size": 3.3}}}, {"quantity": "the threshold at 0 K of dissociative attachment, with the electron on what remains, in eV", "methods_and_checks": ["A threshold is the least energy that an electron has to bring for the parts at rest, with no barrier or resonance calculated, and a negative one means that the step gives out energy. Single points in PySCF, in a triple-zeta basis with diffuse functions (quadruple zeta for CCSD(T)), on ωB97X-D3(BJ) structures, with a shared spin–orbit shift and, unless the value is vertical, zero-point energy. A member may never have been made. Each ion has the lowest form that any start reached. Other isomers weren't searched for, and may lie lower. Thresholds of attachment aren't checked against measurements."], "members": [{"member": "e⁻ + Ga(OiPr) → Ga⁻ + OiPr", "note": "One determinant may give only part of the spin–orbit lowering of the free Ga⁻, so thresholds that produce it may be too high.", "ωB97M-V": 3.92, "PBE0-D3(BJ)": 3.65, "r²SCAN-D4": 3.61, "B2GP-PLYP-D3(BJ)": 4.08, "CCSD(T)": 3.98}, {"member": "e⁻ + GaCl(OiPr) → GaCl⁻ + OiPr", "ωB97M-V": 1.29, "PBE0-D3(BJ)": 1.23, "r²SCAN-D4": 1.3, "B2GP-PLYP-D3(BJ)": 1.48, "CCSD(T)": 1.43}, {"member": "e⁻ + GaCl2(OiPr) → GaCl2⁻ + OiPr", "ωB97M-V": 0.58, "PBE0-D3(BJ)": 0.55, "r²SCAN-D4": 0.57, "B2GP-PLYP-D3(BJ)": 0.81, "CCSD(T)": 0.84}], "agreement": {"margin": 0.05, "all methods": {"on_each_member's_sign": {"agree": 3, "disagree": 0}, "on_each_pair's_order": {"agree": 3, "disagree": 0}}, "PBE0-D3(BJ) against ωB97M-V": {"on_each_member's_sign": {"agree": 3, "disagree": 0}, "on_each_pair's_order": {"agree": 3, "disagree": 0}, "mean_difference": -0.12, "mean_absolute_difference_as_percent_of_the_mean_size": 6.2, "mean_absolute_difference_in_changes_between_members_as_percent_of_their_mean_size": 7.2}, "r²SCAN-D4 against ωB97M-V": {"on_each_member's_sign": {"agree": 3, "disagree": 0}, "on_each_pair's_order": {"agree": 3, "disagree": 0}, "mean_difference": -0.103, "mean_absolute_difference_as_percent_of_the_mean_size": 5.7, "mean_absolute_difference_in_changes_between_members_as_percent_of_their_mean_size": 9.6}, "B2GP-PLYP-D3(BJ) against ωB97M-V": {"on_each_member's_sign": {"agree": 3, "disagree": 0}, "on_each_pair's_order": {"agree": 3, "disagree": 0}, "mean_difference": 0.193, "mean_absolute_difference_as_percent_of_the_mean_size": 10.0, "mean_absolute_difference_in_changes_between_members_as_percent_of_their_mean_size": 2.1}, "CCSD(T) against ωB97M-V": {"on_each_member's_sign": {"agree": 3, "disagree": 0}, "on_each_pair's_order": {"agree": 3, "disagree": 0}, "mean_difference": 0.153, "mean_absolute_difference_as_percent_of_the_mean_size": 7.9, "mean_absolute_difference_in_changes_between_members_as_percent_of_their_mean_size": 6.0}}}]}